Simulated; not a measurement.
{"formula": "As2Se2S", "space_group": "C2/m", "property": "effective masses", "method": {"name": "r²SCAN+rVV10 without spin–orbit coupling or phonons, as the bare bands' conductivity masses, averaged over each edge's carriers at 300 K", "program": "The DFT code and BoltzTraP2 26.3.1", "known_error": "In our tests against HSE06 with spin–orbit coupling, r²SCAN's mean masses were 8% off for the electrons of 12 semiconductors and 13% off for the holes of nine, which were mostly too light."}, "notes": ["A carrier's mass is the harmonic mean over directions.", "The distance to the next band is the least at one k-point, among the states within 0.1 eV of the edge.", "Coordinates of k are in the reciprocal axes of the conventional cell."], "caution": "The crystal's structure or ground state is in some doubt; see the notes after the results.", "values": {"electron_mass_mₑ": 0.21, "electron_masses_by_direction_mₑ": {"along b": 0.12, "normal to the ab plane": 0.18, "along a": 2.7}, "electron_density_of_states_mass_mₑ": 0.59, "effective_density_of_conduction_states_at_300_K_per_cm3": 1.1e+19, "conduction_bottom_at": "near k = (0.33, 0, −0.44)", "distance_to_the_next_conduction_band_eV": 0.07, "hole_mass_mₑ": 0.56, "hole_masses_by_direction_mₑ": {"along b": 0.27, "at 11° from c": 0.81, "at 11° from the normal to the bc plane": 2.4}, "hole_density_of_states_mass_mₑ": 1.2, "effective_density_of_valence_states_at_300_K_per_cm3": 3.3e+19, "valence_top_at": "near k = (0, 0.12, 0)", "distance_to_the_next_valence_band_eV": 0.36}, "structure": {"cell": {"a": 13.729, "b": 3.672, "c": 9.455, "beta": 95.85}, "sites": [["As", "4i", 0.1076, 0, 0.4223], ["As", "4i", 0.2938, 0, 0.8689], ["Se", "4i", 0.2672, 0, 0.3302], ["Se", "4i", 0.4758, 0, 0.7205], ["S", "4i", 0.1431, 0, 0.9569]], "relaxed_in": "r²SCAN+rVV10", "starting_structure": "a calculated one, made by putting other elements into a structure from the Materials Project or the Crystallography Open Database and relaxing it with the learned potential PET-OMat"}, "ground_state": {"method": "r²SCAN+rVV10", "program": "dft", "energy_above_hull_meV_per_atom": 34, "magnetic_order": "none"}, "notes_on_the_results": {"notes": ["The remaining notes are on the crystal's structure and ground state.", "The crystal lies 34 meV per atom above another structure of this formula, one from our own calculations in space group P1, whose strongest bonds, judged by their lengths, form layers.", "At its size, the gap in r²SCAN+rVV10 is typically 20 to 40% too narrow, by our tests, and can be under half the real one."]}, "run_times": {"this_property": ["r²SCAN+rVV10 single point with band energies, 5 runs (10 atoms, 108 k-points): from 14 s (bands at 277 k-points) to 21 s (bands at 320 k-points) on 16 vCPUs (AMD EPYC), summing to 84 s.", "r²SCAN+rVV10 single point with band energies (10 atoms, 108 k-points, bands at 2 k-points): 17 s on 4 vCPUs (AMD EPYC).", "BoltzTraP2, band interpolation and Boltzmann transport (10 atoms, 4 bands, 556 irreducible k-points): 5 s on 4 vCPUs (Intel Xeon).", "Together these used 24 vCPU-minutes."]}}